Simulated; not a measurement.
{"formula": "C24H23BrO3", "space_group": "P1", "property": "Bader charges", "method": {"name": "r²SCAN+rVV10, with Bader's analysis of the density", "program": "our DFT code", "known_error": "In our tests on over 100 crystals, our DFT code's and VASP's mean charges of an element differed by 0.01 e in the median, and by about 0.3 e at most, in perchlorates, where our DFT code's match a calculation with all the electrons."}, "notes": ["Sites are numbered by element in the order of the structure's list, and are given only where an element's atoms differ by 0.05 e or more.", "A Bader charge is not an oxidation state: in a salt it's usually smaller, and in an alloy it also counts how the atoms share the space.", "Our own script averages the atoms' charges, and gives any maximum of the density on a bond between two like atoms of a non-metal or metalloid to those atoms.", "The remaining notes are on the crystal's structure and ground state.", "In a crystal of molecules, the gap in r²SCAN+rVV10 was typically 35 to 45% narrower than by G₀W₀ in our tests."], "structure": {"cell": {"a": 5.729, "b": 8.743, "c": 10.015, "alpha": 94.52, "beta": 98.27, "gamma": 100.32}, "sites": [["C", "1a", 0, 0, 0], ["C", "1a", 0.0087, 0.2859, 0.0339], ["C", "1a", 0.0257, 0.4142, 0.9404], ["C", "1a", 0.0922, 0.873, 0.9541], ["C", "1a", 0.1105, 0.151, 0.9823], ["C", "1a", 0.1568, 0.1125, 0.5477], ["C", "1a", 0.1598, 0.9767, 0.4709], ["C", "1a", 0.2935, 0.8955, 0.8901], ["C", "1a", 0.3143, 0.1738, 0.9194], ["C", "1a", 0.4047, 0.046, 0.8729], ["C", "1a", 0.5549, 0.5913, 0.5024], ["C", "1a", 0.565, 0.9139, 0.2467], ["C", "1a", 0.5636, 0.7735, 0.1739], ["C", "1a", 0.5857, 0.6866, 0.6401], ["C", "1a", 0.6083, 0.5808, 0.7536], ["C", "1a", 0.7628, 0.5051, 0.4947], ["C", "1a", 0.7642, 0.1255, 0.4273], ["C", "1a", 0.7628, 0.9841, 0.3474], ["C", "1a", 0.7623, 0.699, 0.195], ["C", "1a", 0.7811, 0.3988, 0.6076], ["C", "1a", 0.815, 0.4961, 0.7434], ["C", "1a", 0.9588, 0.1886, 0.5258], ["C", "1a", 0.96, 0.7662, 0.2893], ["C", "1a", 0.9639, 0.9079, 0.3686], ["H", "1a", 0.0105, 0.7562, 0.9712], ["H", "1a", 0.1145, 0.7101, 0.3055], ["H", "1a", 0.3024, 0.1635, 0.6288], ["H", "1a", 0.3134, 0.9199, 0.4882], ["H", "1a", 0.3651, 0.7952, 0.8567], ["H", "1a", 0.4023, 0.2912, 0.9071], ["H", "1a", 0.385, 0.506, 0.488], ["H", "1a", 0.4119, 0.9714, 0.2289], ["H", "1a", 0.4087, 0.718, 0.1002], ["H", "1a", 0.4323, 0.744, 0.6464], ["H", "1a", 0.4414, 0.4944, 0.7455], ["H", "1a", 0.5433, 0.6659, 0.4202], ["H", "1a", 0.5629, 0.0641, 0.8237], ["H", "1a", 0.6101, 0.181, 0.4074], ["H", "1a", 0.6172, 0.3092, 0.5976], ["H", "1a", 0.6368, 0.6463, 0.854], ["H", "1a", 0.7437, 0.4377, 0.3959], ["H", "1a", 0.7462, 0.7796, 0.6525], ["H", "1a", 0.7565, 0.5874, 0.1375], ["H", "1a", 0.8234, 0.2477, 0.0484], ["H", "1a", 0.8442, 0.9823, 0.0511], ["H", "1a", 0.9325, 0.5897, 0.5069], ["H", "1a", 0.9871, 0.5778, 0.7588], ["O", "1a", 0.1982, 0.5171, 0.9435], ["O", "1a", 0.8231, 0.392, 0.8501], ["O", "1a", 0.9832, 0.3234, 0.6091], ["Br", "1a", 0.1821, 0.374, 0.2174]], "relaxed_in": "r²SCAN+rVV10", "starting_structure": "a measured one from the Crystallography Open Database"}, "values": {"mean_charges_e": {"C": 0.11, "H": 0.05, "O": -1.18, "Br": -0.14}, "charges_of_unlike_sites_e": {"C1": -0.04, "C2": -0.01, "C3": 1.68, "C4": -0.03, "C5": -0.01, "C6": -0.03, "C7": -0.03, "C8": -0.04, "C9": -0.05, "C10": -0.04, "C11": 0.02, "C12": -0.06, "C13": -0.05, "C14": 0.02, "C15": 0.02, "C16": 0.01, "C17": -0.02, "C18": -0.02, "C19": -0.04, "C20": 0.49, "C21": 0.41, "C22": 0.5, "C23": -0.04, "C24": -0.01, "H1": 0.06, "H2": 0.05, "H3": 0.05, "H4": 0.05, "H5": 0.06, "H6": 0.08, "H7": -0.01, "H8": 0.06, "H9": 0.09, "H10": 0.0, "H11": 0.03, "H12": 0.03, "H13": 0.05, "H14": 0.06, "H15": 0.03, "H16": 0.02, "H17": 0.03, "H18": 0.01, "H19": 0.03, "H20": 0.1, "H21": 0.08, "H22": 0.01, "H23": 0.07, "O1": -1.23, "O2": -1.14, "O3": -1.16}, "mean_basin_volumes_Å3": {"C": 9.8, "H": 6.7, "O": 15.0, "Br": 38.1}}, "ground_state": {"method": "r²SCAN+rVV10", "program": "our DFT code", "energy_above_hull_meV_per_atom": 169, "magnetic_order": "none"}, "notes_on_the_results": {"notes": ["The basins leave out 3% of the cell, where the density is under 0.001 electrons per bohr³.", "The remaining notes are on the crystal's structure and ground state.", "Its volume ends 6% smaller than in the measured structure from which it began. The calculation leaves out thermal and zero-point expansion."]}, "run_times": {"this_property": ["Our DFT code, r²SCAN+rVV10 single point with Bader charges (51 atoms, 84 k-points): 32 s on 16 vCPUs (AMD EPYC)."]}}